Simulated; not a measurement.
{"formula": "TiN", "space_group": "Fm-3m", "property": "surface energy and work function", "of": {"face": "(1 1 1)", "termination": "half a plane of Ti, with N at 1.22 Å beneath it as cut"}, "method": {"name": "r²SCAN on a slab", "program": "dft", "known_error": "In our r²SCAN tests, work functions were 0.2 eV too low on average and up to 0.7 (37 faces of 16 crystals), and five elements' mean surface energies within 21% of measurement; compounds' are untested."}, "notes": ["The surface stress is rough: in our test on one face of a metal, it went from 0.8 to 1.9 N/m with the mesh and the thickness.", "The cut leaves half of one plane on each side, and a face that ends in a whole plane can have very different values.", "The cut breaks 64.5 Ti–Ti (2.99 Å) and 38.7 Ti–N (2.12 Å) bonds per nm², for the two new faces together.", "The slab is bare and stoichiometric. A learned potential (PET-OMat) chose its cut and starting positions, from which r²SCAN relaxed it. A reconstruction may have been missed, and no other thickness was tried."], "values": {"surface_energy_J_per_m2": 3.31, "work_function_eV": 3.74, "tensile_surface_stress_averaged_over_directions_N_per_m": -0.1, "outer_atoms_move_out_from_slab_middle_A": {"Ti": -0.28}}, "measured": ["Measured on TiN (Fm-3m): work function 3.74 eV.", "Measured on TiN (Fm-3m): work function 4.6 eV."], "structure": {"cell": {"a": 4.232}, "sites": [["Ti", "4a", 0, 0, 0], ["N", "4b", 0.5, 0.5, 0.5]], "relaxed_in": "r²SCAN", "starting_structure": "a measured one from the Crystallography Open Database", "slab": {"atoms": 24, "thickness_A": 14.7, "surface_cell": {"a": 2.99, "b": 5.18, "gamma": 90.0}}}, "ground_state": {"method": "r²SCAN", "program": "dft", "energy_above_hull_meV_per_atom": 0, "magnetic_order": "none"}, "run_times": {"this_property": ["The learned potential PET-OMat, screening and relaxations of candidate slabs, 3 runs (at most 112 atoms): from 17 s (1 face) to 31 s (7 faces) on 16 vCPUs, summing to 70 s.", "r²SCAN relaxation in a fixed cell, 4 runs (cell with vacuum): from 18 s (14 atoms, 169 k-points, 5 steps) to 81 s (40 atoms, 63 k-points, 4 steps) on 16 vCPUs, summing to 3.0 min.", "r²SCAN single point, 5 runs: from 11 s (14 atoms, 361 k-points, cell with vacuum) to 38 s (4 atoms, 5,720 k-points) on 4 vCPUs (AMD EPYC), summing to 2.1 min.", "r²SCAN single point, 3 runs (cell with vacuum): from 11 s (20 atoms, 247 k-points) to 30 s (40 atoms, 130 k-points) on 16 vCPUs (AMD EPYC), summing to 58 s.", "Together these used 91 vCPU-minutes.", "These runs were for 4 cuts of its faces together."]}}